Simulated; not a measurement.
{"formula": "AgHg5O6", "space_group": "P-1", "property": "band gap", "method": {"name": "HSE06, without phonons or spin–orbit coupling, but for the values that name the coupling", "program": "dft", "known_error": "We have no test on such magnets, and in our tests on 44 magnetic insulators of 3d metals HSE06 missed the measured gap by 0.7 eV on average."}, "notes": ["Whether the gap is direct is judged in the zone of the magnetic cell, which is twice as large as the crystal's primitive cell and folds its bands.", "That is with the moments along c, and is only an estimate, since a magnet's band edges may be other states in the two methods.", "The remaining notes are on the crystal's structure and ground state.", "r²SCAN+rVV10 can choose the wrong magnetic order, or give one to a crystal that really has none."], "structure": {"cell": {"a": 5.914, "b": 5.986, "c": 6.136, "alpha": 93.5, "beta": 118.62, "gamma": 100.91}, "sites": [["Ag", "1a", 0, 0, 0], ["Hg", "1h", 0.5, 0.5, 0.5], ["Hg", "2i", 0.1717, 0.5166, 0.8533], ["Hg", "2i", 0.3367, 0.0068, 0.6748], ["O", "2i", 0.0295, 0.789, 0.6977], ["O", "2i", 0.314, 0.2567, 0.0233], ["O", "2i", 0.3526, 0.7595, 0.3208]], "relaxed_in": "r²SCAN+rVV10", "starting_structure": "a calculated one from the Alexandria database"}, "values": {"band_gap_eV": 1.38, "gap_type": "indirect", "least_direct_gap_eV": 1.53, "band_gap_with_spin_orbit_eV": 1.37, "sizes_of_the_largest_moments_within_atomic_spheres_μB": {"Ag": 0.45, "O": 0.14}}, "ground_state": {"method": "r²SCAN+rVV10", "program": "dft", "energy_above_hull_meV_per_atom": 40, "band_gap_eV": 0.38, "band_gap_with_spin_orbit_eV": 0.38, "magnetic_order": "antiferromagnetic"}, "notes_on_the_results": {"notes": ["The gap with spin–orbit coupling is HSE06's, less the 0.01 eV that the coupling takes from the gap in r²SCAN+rVV10 on this structure.", "The remaining notes are on the crystal's structure and ground state.", "The crystal's relaxation began in space group C2/m with 12 atoms in the primitive cell, and didn't keep that symmetry."]}, "run_times": {"this_property": ["HSE06 single point with band energies (24 atoms, 18 k-points, bands at 9 k-points, spin-polarised): 50 s on 16 vCPUs (AMD EPYC)."]}}